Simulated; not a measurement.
{"formula": "Ba2Ag2ZnO2Se2", "space_group": "Cmce", "property": "large polarons", "method": {"name": "r²SCAN, by Fröhlich's model and Feynman's solution of it, from the band masses, the Born charges and the vibrations at Γ", "program": "dft", "known_error": "In our tests on six simple semiconductors and halides, the electrons' coupling lay within 20% of the value that follows from measurements in five (listed by Devreese, arXiv:cond-mat/0004497) and was half of it in CuCl (whose measured phonon we took from memory), and holes, edges of d or f bands and compounds of Pb, Bi or Po weren't tested."}, "notes": ["The remaining notes are on the crystal's structure and ground state.", "r²SCAN puts Cu's and Ag's filled d levels too high, so such a compound's gap is typically 0.6 to 1.1 eV too narrow, and can close."], "caution": "Some of these results are doubtful; see the notes after them.", "values": {"electron_frohlich_coupling": null, "electron_polaron_binding_meV": null, "electron_polaron_mass_m_e": null, "hole_frohlich_coupling": null, "hole_polaron_binding_meV": null, "hole_polaron_mass_m_e": null, "mean_longitudinal_polar_phonon_meV": null}, "structure": {"cell": {"a": 20.159, "b": 6.063, "c": 6.063}, "sites": [["Ag", "8e", 0.25, 0.2476, 0.25], ["Ba", "8d", 0.4131, 0, 0], ["Zn", "4a", 0, 0, 0], ["O", "8f", 0, 0.2156, 0.2156], ["Se", "8d", 0.163, 0, 0]], "relaxed_in": "r²SCAN", "starting_structure": "a calculated one from the Materials Project"}, "ground_state": {"method": "r²SCAN", "program": "dft", "energy_above_hull_meV_per_atom": 21, "magnetic_order": "none"}, "notes_on_the_results": {"notes": ["A vibration at Γ is imaginary, at 37i cm⁻¹, so the crystal would distort. That vibration's kinetic energy is 58% Zn and 32% Ba. The model can't be solved with that vibration. ε∞, which doesn't depend on the vibrations, is 6.14."]}, "run_times": {"this_property": ["r²SCAN DFPT Γ-point phonons, permittivity and Born charges with their ground state (18 atoms, 48 k-points, further k-points of its own for the field's response): 3.7 min on 4 vCPUs (AMD EPYC 9R45).", "r²SCAN DFPT Γ-point phonons with their ground state (18 atoms, 200 k-points): 84 s on 16 vCPUs (AMD EPYC 9R45).", "r²SCAN single point with band energies (18 atoms, 36 k-points, bands at 56 k-points): 8 s on 16 vCPUs (AMD EPYC).", "Together these used 39 vCPU-minutes."]}}